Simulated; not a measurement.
{"formula": "Cr2TiO4", "space_group": "I4_1/amd", "property": "magnetocrystalline anisotropy and orbital moments", "method": {"name": "r²SCAN with spin–orbit coupling, in the projected form, by second variation, without the spins' canting", "program": "dft", "known_error": "Our tests hardly cover such a crystal, and so don't give its error. r²SCAN has no unique form for spins that can tilt. On 60 random magnets with small cells, in the DFT code but with older PAW data and coarser k-meshes, the spin–orbit part in its multicollinear form, which we trust less, differed from the projected form's by a median of 21%, and had the other sign for 6."}, "notes": ["These values belong to the calculated collinear order, which may well not be the real one, and another order would have others.", "Spin–orbit coupling is added to the collinear state by second variation. In r²SCAN the spin moments within atomic spheres are Cr ±2.93 μB. This calculation leaves out the U, so its moments and gap differ from the ground state's. Without spin–orbit coupling, and on a rough k-mesh, the gap is about 1.1 eV.", "None of the insulators with first-row d³ or high-spin d⁵ ions that we set against measurement had a measured anisotropy over 0.3 meV per magnetic atom. Where the calculated one was larger, PBE and r²SCAN have differed by as much as a factor of two or three.", "The anisotropy is for 0 K, and includes the dipolar energy. We haven't tested the orbital moments against measurements.", "The remaining notes are on the crystal's structure and ground state.", "In our tests on oxides, the gap in r²SCAN with a U missed measured ones by 0.5 eV on average, and was about as often too wide as too narrow.", "r²SCAN+U can choose the wrong magnetic order, or give one to a crystal that really has none."], "caution": "Some of these results are doubtful; see the notes after them.", "structure": {"origin_choice": 2, "cell": {"a": 5.754, "c": 10.396}, "sites": [["Cr", "8c", 0, 0, 0], ["Ti", "4b", 0, 0.25, 0.375], ["O", "16h", 0, 0.0107, 0.7263]], "relaxed_in": "r²SCAN+U (U = 1 eV on Cr and 1.4 eV on Ti)", "starting_structure": "a calculated one from the Open Quantum Materials Database"}, "values": {"anisotropy_constant_MJ_per_m3": 1.35, "anisotropy_energy_meV_per_magnetic_atom": 0.36, "easy_axis": "c", "direction_is_clear_of_the_known_error": null, "orbital_moments_μB": {"spins along c": {"Cr": -0.027}, "spins along a": {"Cr": -0.012}}}, "ground_state": {"method": "r²SCAN+U", "program": "dft", "energy_above_hull_meV_per_atom": 113, "magnetic_order": "antiferromagnetic"}, "notes_on_the_results": {"notes": ["In the calculated order, spins are opposed in all of the Cr–Cr pairs at 2.88 Å and in half at 3.30 Å. The real crystal's pattern can be another.", "These values may be far off, even in sign, since it is an insulator whose Cr has 4 of one spin's d orbitals, and none of the other's, over 80% full.", "The easy axis comes out as c. Spins at right angles to it, along a, cost 0.364 meV per magnetic atom more, so K = 1.35 MJ/m³.", "In meV per magnetic atom, the energy along a less that along c is made of +0.328 from spin–orbit coupling in second variation and +0.035 from the dipolar fields between the atoms (without a sample's shape). Half the change in each element's spin–orbit energy is Cr +0.335, Ti −0.002, O −0.003. That splits what two elements cause together equally between them, and would add up to the first part if second order were exact.", "Orbital moments are means over a site's atoms, projected on orthogonalised (Löwdin) atomic orbitals, in second variation, and positive where parallel to the atom's spin.", "The dipolar part is summed over the spin density of the run without spin–orbit coupling. It leaves out each atom's field on itself, taking an atom to be all the points that lie nearest to it. With touching spheres as the atoms, it would be +0.068 meV per magnetic atom, in place of +0.035.", "In its projected form, r²SCAN sees the spin density only along the direction that is being tested, so a tilt of the spins away from that direction has no exchange field. Symmetry lets the spins cant when they lie along some of these directions. The projected form leaves out the energy of that canting, which can exceed the whole anisotropy, and reverse its sign. Second variation in the multicollinear form, which includes canting but can also give an ion a false anisotropy, above all one of spin ½, would make the whole energy along a less that along c +0.314 meV per magnetic atom, in place of +0.364.", "The finest k-mesh has 256 points, with a smearing of 0.05 eV. The directions are compared by their free energies at that smearing. The PAW data and the cutoff, of 594 eV, are the defaults of the DFT code.", "The remaining notes are on the crystal's structure and ground state.", "The lowest calculated mixture of competing phases rests on the fitted energy of Cr, with which that metal's compounds are usually off by 0.1 eV for each of its atoms, and seldom by over 0.3. Alloys and other metal-rich compounds of Cr are left out in r²SCAN+U, and one of them might lower the mixture.", "In its magnetic order, a distortion shifts atoms by up to 0.02 Å, which is averaged out in the structure that is given."]}, "run_times": {"this_property": ["r²SCAN single point (28 atoms, 32 k-points, spin-polarised): 41 s on 4 vCPUs (Intel Xeon).", "NumPy and SciPy, dipolar sum over the spin density: 37 s on 4 vCPUs (Intel Xeon).", "r²SCAN single point with force-theorem magnetic anisotropy, continued from the converged state, 3 runs (28 atoms, 32 k-points, spin-polarised): from 2.1 min to 7.2 min (256-point k-mesh for the non-self-consistent bands) on 4 vCPUs (Intel Xeon), summing to 15 min.", "Together these used 65 vCPU-minutes."]}}